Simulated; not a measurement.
{"formula": "Ni5Rh2Pd2", "space_group": "P-1", "property": "relaxed structure and formation energy", "method": {"name": "r²SCAN", "program": "dft", "known_error": "On magnetic metals in our tests, it missed measured formation enthalpies by 0.08 eV per atom and volumes by 2% on average. Its competing phases and elements may have used any of our builds. Put on one zero, their energies agreed within 0.13 meV per atom in nine of ten, but about one magnetic run in fifty ended in another state."}, "notes": ["A learned potential took the relaxation's first steps, and DFT finished it. No distortion of lower symmetry was looked for, except any that an order of spins or orbitals brings, so the crystal may be unstable against one.", "The hull is built from a list of measured and predicted phases of these elements, in the same method. Most of those were relaxed by a learned potential and then loosely by DFT, which in a few left the potential's cell as it was.", "In our tests the cohesive energies of 22 transition metals missed by 0.4 eV per atom on average, and a compound carries its elements' errors in proportion.", "The states at the Fermi level are averaged over about 0.1 eV.", "A label such as Ni1 counts that element's sites, in the structure's order.", "The formation energy is relative to ferromagnetic fcc Ni, fcc Rh and fcc Pd (ferromagnetic in r²SCAN, unlike the real metal; the moments lower that metal by about 10 meV per Pd atom).", "Our list of phases has no other structure of this formula, so none was compared.", "The calculation leaves out spin–orbit coupling, which is strong on Rh, and can change or remove the moments, and with them the order and any gap.", "r²SCAN can give a metal moments that are too large, or that the real one lacks, and can choose the wrong order."], "structure": {"cell": {"a": 4.484, "b": 4.502, "c": 5.854, "alpha": 75.14, "beta": 82.39, "gamma": 80.2}, "sites": [["Ni", "1a", 0, 0, 0], ["Ni", "2i", 0.1112, 0.557, 0.7867], ["Ni", "2i", 0.3364, 0.6624, 0.3304], ["Rh", "2i", 0.4374, 0.2272, 0.1043], ["Pd", "2i", 0.2146, 0.1256, 0.5613]], "relaxed_in": "r²SCAN", "before_relaxation": {"source": "a calculated one from the Alexandria database", "space_group": "P-1", "cell": {"a": 4.54, "b": 4.549, "c": 5.909, "alpha": 75.19, "beta": 82.3, "gamma": 80.24}, "sites": [["Ni", "1a", 0, 0, 0], ["Ni", "2i", 0.1111, 0.5582, 0.7859], ["Ni", "2i", 0.3367, 0.6627, 0.3299], ["Rh", "2i", 0.4375, 0.2273, 0.1031], ["Pd", "2i", 0.2152, 0.1253, 0.5608]]}}, "values": {"formation_energy_eV_per_atom": 0.035, "energy_above_hull_meV_per_atom": 43, "cohesive_energy_eV_per_atom": 4.67, "band_gap_eV": 0.0, "states_at_fermi_level_per_eV_per_atom": 1.02, "unenhanced_sommerfeld_coefficient_mJ_per_K2_per_mol_of_atoms": 2.4, "density_g_per_cm3": 10.55, "volume_Å3_per_atom": 12.45, "magnetic_order": "ferromagnetic", "kind_of_order_is_decided_in_this_method": true, "net_moment_μB_per_formula_unit": 6.79, "dimensions_of_bonding": 3, "is_polar": false, "nearest_neighbours_Å": {"Ni–Ni": 2.52, "Ni–Rh": 2.52, "Ni–Pd": 2.55}, "neighbours": {"Ni1": "6 Ni (2 at 2.56, 2 at 2.60 and 2 at 2.61 Å), 4 Rh (2 at 2.57 and 2 at 2.61 Å) and 2 Pd at 2.57 Å [cuboctahedron]", "Ni2": "6 Ni at 2.52 to 2.68 Å, 3 Rh (1 at 2.52, 1 at 2.55 and 1 at 2.60 Å) and 3 Pd (1 at 2.56, 1 at 2.63 and 1 at 2.65 Å) [cuboctahedron]", "Ni3": "4 Pd at 2.55 to 2.71 Å, 3 Rh (1 at 2.57, 1 at 2.58 and 1 at 2.63 Å) and 5 Ni at 2.58 to 2.68 Å [cuboctahedron]", "Rh": "8 Ni at 2.52 to 2.63 Å, 2 Rh at 2.57 and 2.59 Å and 2 Pd at 2.68 Å [cuboctahedron]", "Pd": "8 Ni at 2.55 to 2.71 Å, 2 Pd at 2.65 and 2.70 Å and 2 Rh at 2.68 Å [cuboctahedron]"}, "lowest_mixture_of_other_formulas": [{"formula": "Ni4Rh", "space_group": "I4/m", "share_of_atoms": 0.602, "formation_energy_eV_per_atom": -0.002, "structure_is_from": "Alexandria"}, {"formula": "NiPd3", "space_group": "P4/mmm", "share_of_atoms": 0.296, "formation_energy_eV_per_atom": -0.023, "structure_is_by_analogy": true}, {"formula": "Rh", "share_of_atoms": 0.102}], "energy_above_that_mixture_meV_per_atom": 43}, "run_times": {"relaxation_and_ground_state": ["The learned potential PET-OMat, first guess at the structure, which DFT may not use (9 atoms): 10 s on 4 vCPUs (AMD EPYC).", "r²SCAN single point (9 atoms, 80 k-points, spin-polarised): 21 s on 4 vCPUs (AMD EPYC).", "r²SCAN single point, 47 runs: from 9 s (9 atoms, 432 k-points, light settings) to 1.8 min (18 atoms, 440 k-points, spin-polarised) on 16 vCPUs (AMD EPYC), summing to 31 min.", "r²SCAN relaxation, 4 runs (spin-polarised): from 39 s (9 atoms, 336 k-points, 5 steps) to 1.7 min (18 atoms, 196 k-points, 5 steps) on 16 vCPUs (AMD EPYC), summing to 4.5 min.", "r²SCAN single point, with its SCF unconverged (18 atoms, 216 k-points, spin-polarised, light settings): 2.6 min on 16 vCPUs (AMD EPYC).", "r²SCAN single point (18 atoms, 216 k-points, spin-polarised, light settings): 4.4 min on 32 vCPUs (AMD EPYC).", "r²SCAN single point with band energies, 3 runs (9 atoms, 847 k-points, spin-polarised): from 55 s (bands at 364 k-points) to 67 s (bands at 363 k-points) on 16 vCPUs (AMD EPYC), summing to 3.0 min.", "Together these used 13 vCPU-hours."]}}